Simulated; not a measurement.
{"subject": "A step of wet etching: the Ti–N bond of Ti(OH)₃–NHTi(OH)₃, attacked in water by H₂PO₄⁻, with 3 further water molecules", "context": "The cluster is a free molecule that stands for one site of the oxidised surface of a nitride of Ti, with no lattice to hold it. A metal starts with at most four neighbours here, fewer than it has in many solids, and so may react far more easily than its film. Its levels include its uptake of water, which is taken to be fast, so they aren't like for like with a nonmetal's. It can take up only the case's own few waters, which it shares with any second metal, so it may still have too few. The etchant is met in hot phosphoric acid. Clusters and etchants are crossed systematically, so this needn't be a workable etch, and one step's rate isn't a film's etch rate.", "cluster_smiles": "[OH][Ti]([OH])([OH])[NH:2][Ti:1]([OH])([OH])[OH]", "etchant_smiles": "[O-:3]P(O)(O)=O", "numbered_atoms": "1 is the centre, 2 leaves it, and 3 or an atom like it attacks. Protons on N, O, S and halogens are free to move, so the names are of the starting forms.", "total_charge": -1, "method": {"search": "A learned potential (OrbMol-v2), with a correction for the solvent that we fitted to DFT, searched at random for the complexes, intermediates and saddles, with protons passing directly or by way of the other molecules. It kept only paths on which the named etchant breaks the named bond, though a water may bind the centre too, and which leave the cluster's other bonds whole. So an attack by another of the molecules, on another bond or on a capping group may be faster. It also left out structures with a further bridge to a metal, which can be much lower. Most of that search ran on a quicker network that we taught to copy the potential, which then refined the lowest. A second search tried more of the waters on each metal, and other ways of sharing them and their protons, at the minima and saddles of the likelier paths, and a third did so again at those that then seemed to decide the barrier. DFT converged those that seemed clearly lower, and ωB97M-V chose among them. B3LYP-D4 binds each of a metal's ligands about 10 kJ/mol more weakly than ωB97M-V. That, and its liking for H₃O⁺, were then allowed for in choosing those forms, the paths and the side wells. All structures are closed shells, so no path by way of radicals, or of the solid's own electrons and holes, was searched.", "structures_and_vibrations": "B3LYP-D4 in PySCF, in a C-PCM continuum of water with SMD's radii (but at least 2 Å for metals), then converged the lowest candidates, followed each saddle downhill to both its ends by relaxations in short steps, and gave the vibrations, by differences of its forces. Its basis is def2-SVP on H to F, and def2-TZVP on heavier atoms without the main groups' f functions, with diffuse functions on N, chalcogens and halogens. Every structure, vibration and energy here is from DFT or beyond. ", "energies": "Final energies are single points by PySCF, in the def2-TZVPD basis with density fitting, in SMD's continuum of water at 25 °C, with SMD18's radii for Br and I and at least 2 Å for each metal. Elements past Kr have def2's scalar-relativistic core potentials, and there is no other relativity, no spin–orbit coupling and no counterpoise correction. The second continuum is C-PCM, with 1.2 times the van der Waals radii (1.32 Å for H, and at least 2.4 Å for metals) and no surface tensions. The values in a vacuum are on the same structures. There most ions with two or more negative charges don't bind their last electrons, which only the basis holds in. CCSD(T) is a composite estimate of its basis limit in a vacuum, with ωB97M-V's solvation energy added: Hartree–Fock in quadruple zeta, MP2's correlation extrapolated from triple and quadruple zeta (both by PySCF), and Psi4's DLPNO-CCSD(T) less its local MP2 in triple zeta, with its normal cut-offs, but for a tight one on pairs and looser ones on triples. The bases are jun-cc-pV(n+d)Z for H, B to F and Al to Cl, cc-pwCVnZ for the d block, and aug-cc-pwCVnZ less its highest diffuse shell for the heavier p block, with core potentials from Cu on. The d block's outer cores and the heavier p block's d shells are correlated, and other cores are frozen. On 14 small reactions of ours, the local approximation was 0.014 eV (0.6% of their mean size) from canonical CCSD(T) on average, and at most 0.04 eV (3%), and bound every complex a little too weakly.", "charges_and_bond_orders": "Charges, Wiberg's bond orders (both in intrinsic atomic orbitals) and frontier levels are ωB97M-V's in SMD. Atoms are numbered by their lines in that point's own structure, and angles are in degrees.", "free_energies": "A free energy adds to each method's energy the zero-point and thermal terms of a rigid rotor and harmonic oscillator, with Grimme's free-rotor entropy for soft modes, at 1 mol/L. Each state is the lowest arrangement that was found for it, with no symmetry number or entropy of conformers, so values are for one bond. Changes of conformer and of hydrogen bonds, the moves of protons away from an intermediate's centre or within the reactants' and products' complexes, and a metal's uptake of water are all taken to be fast.", "barriers_and_rates": "The barrier is the largest rise in free energy along the path, from the separate reactants, their complex, or any intermediate that is reached before that rise's top. B3LYP-D4, with estimated thermal terms, judges which minima off the path are so reached. But where such a minimum seemed deep enough to raise the barrier, and its way in lay within about 30 kJ/mol of that top, ωB97M-V at 25 °C settles it for all methods. Every method's barrier is along the path that is lowest by ωB97M-V, which needn't be its own lowest. Rates are Eyring's, with no tunnelling or recrossing. The continuum is that of pure water at 25 °C at every temperature, which is a rough stand-in for a hot or concentrated bath, and its own entropy is counted in the energy. Bringing molecules together costs a gas's entropy here, so a barrier from the separate reactants probably grows too fast with temperature, by roughly 15 kJ/mol in 100 K, and these rates give no reliable activation energy."}, "known_errors": "These calculations missed their check against measurements, in every method. On 31 measured rates of molecules in water, ωB97M-V's barriers are 13 kJ/mol (17%) off on average, which is over a hundredfold in rate. It orders 49 of 53 clearly different pairs of molecules' rates rightly, but its differences are about as far off as the measured ones are large. Against 19 etch rates of Si, Ge and their compounds, each taken as one site's barrier, it's 27 kJ/mol (30%) off, and orders only 16 of 21 clear pairs rightly, so it doesn't predict selectivities. Its 22 activation energies are 30 kJ/mol (51%) too low on average. No molecule tested an oxidation, fluoride's attack on Si, or any bond of Si or Ge but Si–O, and nothing tested HfO₂, ZrO₂, a low-k film or any III–V compound but AlN. For metals, ωB97M-V's barriers are 15 kJ/mol (29%) too low on average for eight exchanges on dissolved Al and Ga. Against nine etch rates of metals' oxides they are 44 (54%) too low, and order only 8 of 14 clear pairs rightly. In our own tests, three new searches in place of the one, with an earlier and less thorough way of following them up, moved 102 barriers by 4 kJ/mol (6%) on average, 13 of them by over 10, and by at most 26. Converging and vibrating the structures again in a triple-zeta basis on every atom moved 21 smaller cases' barriers by 1.2 kJ/mol (1.4%) on average, and by at most 4. The forces leave out the grid's response. Adding it, on a finer grid, moved 34 structures' free energies by 0.3 kJ/mol on average (0.4% of a typical barrier), and by at most 3.", "separate_reactants": {"about": "The zero of every level is the cluster alone at 1 mol/L, and the etchant together with its waters at 1 mol/L, each in the continuum. The cluster's form has NH₂(Ti)(Ti) and O(Ti) in place of the named form's NH(Ti)(Ti) and OH(Ti), since none was found that is clearly lower by ωB97M-V. Its metal has taken up no more water there, so the other levels include any that it then binds.", "cluster": {"centre": "Ti6", "centre's_charge": 1.41, "centre's_neighbours": [{"atoms": "Ti6–N5", "group": "NH₂(Ti), which leaves", "length_ang": 2.113, "bond_order": 0.47, "charge": -0.95, "hydrogen_bonds_accepted": 0}, {"atoms": "Ti6–O7", "group": "OH", "length_ang": 1.856, "bond_order": 0.87, "charge": -0.85, "hydrogen_bonds_accepted": 0, "angle_from_the_leaving_atom": 108}, {"atoms": "Ti6–O8", "group": "O", "length_ang": 1.656, "bond_order": 1.83, "charge": -0.77, "hydrogen_bonds_accepted": 0, "angle_from_the_leaving_atom": 107}, {"atoms": "Ti6–O9", "group": "OH", "length_ang": 1.886, "bond_order": 0.77, "charge": -0.84, "hydrogen_bonds_accepted": 1, "angle_from_the_leaving_atom": 105}], "highest_filled_eV": -11.114, "lowest_empty_eV": 0.473}, "etchant_with_its_waters": {"molecules": "H₂PO₄⁻ + 3 H₂O", "highest_filled_eV": -10.132}}, "mechanism": "binding first: the metal takes a new group, beside its waters or in place of one, and the bond breaks afterwards", "lowest_path_found": [{"point": "the reactants' complex", "molecules": "Ti₂H₁₃NO₉ + H₂PO₄⁻", "free_energy_at_25_C_kJ_per_mol": {"ωB97M-V": -34.9, "PBE0-D3(BJ)": -24.4, "r²SCAN-D4": -37.6, "LC-ωPBE-D3(BJ)": -36.1, "ωB97M-V in C-PCM": -46.3}, "energy_without_thermal_terms_by_ωB97M-V_kJ_per_mol": -114.6, "centre": "Ti6", "centre's_charge": 1.4, "centre's_neighbours": [{"atoms": "Ti6–N5", "group": "NH₂(Ti), which leaves", "length_ang": 2.116, "bond_order": 0.5, "charge": -0.93, "hydrogen_bonds_accepted": 0}, {"atoms": "Ti6–O7", "group": "OH₂", "length_ang": 2.15, "bond_order": 0.32, "charge": -0.73, "hydrogen_bonds_accepted": 0, "angle_from_the_leaving_atom": 139}, {"atoms": "Ti6–O8", "group": "OH", "length_ang": 1.988, "bond_order": 0.55, "charge": -0.87, "hydrogen_bonds_accepted": 2, "angle_from_the_leaving_atom": 84}, {"atoms": "Ti6–O9", "group": "O", "length_ang": 1.654, "bond_order": 1.88, "charge": -0.72, "hydrogen_bonds_accepted": 0, "angle_from_the_leaving_atom": 109}, {"atoms": "Ti6–O17", "group": "OH", "length_ang": 1.944, "bond_order": 0.64, "charge": -0.84, "hydrogen_bonds_accepted": 1, "angle_from_the_leaving_atom": 87}]}, {"point": "saddle 1", "what": "Between the two ends of its descents, Ti6–O14 forms.", "unstable_mode_per_cm": "79i", "that_mode_mostly_changes": ["Ti6–O14"], "free_energy_at_25_C_kJ_per_mol": {"ωB97M-V": -21.9, "PBE0-D3(BJ)": -6.0, "r²SCAN-D4": -20.3, "LC-ωPBE-D3(BJ)": -24.1, "ωB97M-V in C-PCM": -32.4}, "energy_without_thermal_terms_by_ωB97M-V_kJ_per_mol": -104.4, "centre": "Ti6", "centre's_charge": 1.39, "centre's_neighbours": [{"atoms": "Ti6–N5", "group": "NH₂(Ti), which leaves", "length_ang": 2.116, "bond_order": 0.51, "charge": -0.94, "hydrogen_bonds_accepted": 0}, {"atoms": "Ti6–O7", "group": "O", "length_ang": 1.642, "bond_order": 1.96, "charge": -0.67, "hydrogen_bonds_accepted": 0, "angle_from_the_leaving_atom": 104}, {"atoms": "Ti6–O8", "group": "OH₂", "length_ang": 2.169, "bond_order": 0.3, "charge": -0.74, "hydrogen_bonds_accepted": 0, "angle_from_the_leaving_atom": 84}, {"atoms": "Ti6–O9", "group": "OH", "length_ang": 1.899, "bond_order": 0.75, "charge": -0.82, "hydrogen_bonds_accepted": 1, "angle_from_the_leaving_atom": 95}, {"atoms": "Ti6–O14", "group": "O(P)", "length_ang": 2.905, "bond_order": 0.06, "charge": -1.04, "hydrogen_bonds_accepted": 2, "angle_from_the_leaving_atom": 76}, {"atoms": "Ti6–O16", "group": "OH₂", "length_ang": 2.127, "bond_order": 0.35, "charge": -0.74, "hydrogen_bonds_accepted": 0, "angle_from_the_leaving_atom": 151}]}, {"point": "intermediate 1", "what": "an intermediate with the bond whole, and a new group other than water on the metal", "molecules": "Ti₂H₁₃PNO₁₂⁻ + H₂O", "free_energy_at_25_C_kJ_per_mol": {"ωB97M-V": -71.5, "PBE0-D3(BJ)": -63.8, "r²SCAN-D4": -80.0, "LC-ωPBE-D3(BJ)": -71.2, "ωB97M-V in C-PCM": -90.6}, "energy_without_thermal_terms_by_ωB97M-V_kJ_per_mol": -155.6, "centre": "Ti6", "centre's_charge": 1.46, "centre's_neighbours": [{"atoms": "Ti6–N5", "group": "NH₂(Ti), which leaves", "length_ang": 2.094, "bond_order": 0.56, "charge": -0.92, "hydrogen_bonds_accepted": 0}, {"atoms": "Ti6–O7", "group": "OH", "length_ang": 1.802, "bond_order": 1.1, "charge": -0.75, "hydrogen_bonds_accepted": 0, "angle_from_the_leaving_atom": 88}, {"atoms": "Ti6–O8", "group": "OH₂", "length_ang": 2.219, "bond_order": 0.27, "charge": -0.73, "hydrogen_bonds_accepted": 0, "angle_from_the_leaving_atom": 84}, {"atoms": "Ti6–O9", "group": "OH", "length_ang": 1.852, "bond_order": 0.94, "charge": -0.79, "hydrogen_bonds_accepted": 0, "angle_from_the_leaving_atom": 98}, {"atoms": "Ti6–O14", "group": "O(P)", "length_ang": 1.942, "bond_order": 0.62, "charge": -0.94, "hydrogen_bonds_accepted": 0, "angle_from_the_leaving_atom": 93}, {"atoms": "Ti6–O16", "group": "OH₂", "length_ang": 2.137, "bond_order": 0.33, "charge": -0.72, "hydrogen_bonds_accepted": 0, "angle_from_the_leaving_atom": 172}]}, {"point": "saddle 2", "what": "Between the two ends of its descents, Ti6–O14 forms.", "unstable_mode_per_cm": "93i", "that_mode_mostly_changes": ["Ti6–O14"], "free_energy_at_25_C_kJ_per_mol": {"ωB97M-V": -35.2, "PBE0-D3(BJ)": -40.6, "r²SCAN-D4": -49.8, "LC-ωPBE-D3(BJ)": -35.5, "ωB97M-V in C-PCM": -50.7}, "energy_without_thermal_terms_by_ωB97M-V_kJ_per_mol": -101.5, "centre": "Ti6", "centre's_charge": 1.48, "centre's_neighbours": [{"atoms": "Ti6–N5", "group": "NH₂(Ti), which leaves", "length_ang": 2.247, "bond_order": 0.35, "charge": -0.93, "hydrogen_bonds_accepted": 0}, {"atoms": "Ti6–O7", "group": "OH", "length_ang": 1.914, "bond_order": 0.74, "charge": -0.81, "hydrogen_bonds_accepted": 1, "angle_from_the_leaving_atom": 172}, {"atoms": "Ti6–O8", "group": "OH", "length_ang": 1.852, "bond_order": 0.92, "charge": -0.81, "hydrogen_bonds_accepted": 0, "angle_from_the_leaving_atom": 84}, {"atoms": "Ti6–O9", "group": "OH", "length_ang": 1.799, "bond_order": 1.09, "charge": -0.76, "hydrogen_bonds_accepted": 0, "angle_from_the_leaving_atom": 90}, {"atoms": "Ti6–O13", "group": "O(P)", "length_ang": 1.951, "bond_order": 0.61, "charge": -0.93, "hydrogen_bonds_accepted": 1, "angle_from_the_leaving_atom": 85}, {"atoms": "Ti6–O14", "group": "O(P)", "length_ang": 2.779, "bond_order": 0.09, "charge": -1.07, "hydrogen_bonds_accepted": 1, "angle_from_the_leaving_atom": 90}]}, {"point": "intermediate 2", "what": "an intermediate with the bond whole, and a new group other than water on the metal", "molecules": "Ti₂H₁₃PNO₁₂⁻ + H₂O", "free_energy_at_25_C_kJ_per_mol": {"ωB97M-V": -66.7, "PBE0-D3(BJ)": -53.6, "r²SCAN-D4": -72.1, "LC-ωPBE-D3(BJ)": -63.4, "ωB97M-V in C-PCM": -87.6}, "energy_without_thermal_terms_by_ωB97M-V_kJ_per_mol": -141.9, "centre": "Ti6", "centre's_charge": 1.46, "centre's_neighbours": [{"atoms": "Ti6–N5", "group": "NH₂(Ti), which leaves", "length_ang": 2.089, "bond_order": 0.57, "charge": -0.9, "hydrogen_bonds_accepted": 0}, {"atoms": "Ti6–O7", "group": "OH₂", "length_ang": 2.178, "bond_order": 0.3, "charge": -0.73, "hydrogen_bonds_accepted": 0, "angle_from_the_leaving_atom": 177}, {"atoms": "Ti6–O8", "group": "OH", "length_ang": 1.845, "bond_order": 0.96, "charge": -0.79, "hydrogen_bonds_accepted": 0, "angle_from_the_leaving_atom": 97}, {"atoms": "Ti6–O9", "group": "OH", "length_ang": 1.808, "bond_order": 1.08, "charge": -0.76, "hydrogen_bonds_accepted": 0, "angle_from_the_leaving_atom": 87}, {"atoms": "Ti6–O13", "group": "O(P)", "length_ang": 2.046, "bond_order": 0.47, "charge": -0.97, "hydrogen_bonds_accepted": 1, "angle_from_the_leaving_atom": 96}, {"atoms": "Ti6–O14", "group": "O(P)", "length_ang": 2.112, "bond_order": 0.41, "charge": -1.03, "hydrogen_bonds_accepted": 0, "angle_from_the_leaving_atom": 85}]}, {"point": "saddle 3", "what": "Between the two ends of its descents, Ti6–N5 breaks.", "unstable_mode_per_cm": "52i", "that_mode_mostly_changes": ["N5–Ti6"], "free_energy_at_25_C_kJ_per_mol": {"ωB97M-V": -37.6, "PBE0-D3(BJ)": -40.1, "r²SCAN-D4": -51.7, "LC-ωPBE-D3(BJ)": -33.2, "ωB97M-V in C-PCM": -59.1}, "energy_without_thermal_terms_by_ωB97M-V_kJ_per_mol": -100.5, "centre": "Ti6", "centre's_charge": 1.47, "centre's_neighbours": [{"atoms": "Ti6–N5", "group": "NH₂(Ti), which leaves", "length_ang": 3.157, "bond_order": 0.05, "charge": -0.91, "hydrogen_bonds_accepted": 0}, {"atoms": "Ti6–O7", "group": "OH", "length_ang": 1.853, "bond_order": 0.9, "charge": -0.76, "hydrogen_bonds_accepted": 1, "angle_from_the_leaving_atom": 171}, {"atoms": "Ti6–O8", "group": "OH", "length_ang": 1.85, "bond_order": 0.91, "charge": -0.81, "hydrogen_bonds_accepted": 0, "angle_from_the_leaving_atom": 73}, {"atoms": "Ti6–O9", "group": "OH", "length_ang": 1.789, "bond_order": 1.12, "charge": -0.74, "hydrogen_bonds_accepted": 0, "angle_from_the_leaving_atom": 72}, {"atoms": "Ti6–O13", "group": "O(P)", "length_ang": 2.065, "bond_order": 0.46, "charge": -0.98, "hydrogen_bonds_accepted": 1, "angle_from_the_leaving_atom": 87}, {"atoms": "Ti6–O14", "group": "O(P)", "length_ang": 2.091, "bond_order": 0.42, "charge": -0.99, "hydrogen_bonds_accepted": 1, "angle_from_the_leaving_atom": 86}]}, {"point": "the products' complex", "molecules": "TiH₈PO₉⁻ + TiH₇NO₄", "free_energy_at_25_C_kJ_per_mol": {"ωB97M-V": -111.6, "PBE0-D3(BJ)": -101.1, "r²SCAN-D4": -119.3, "LC-ωPBE-D3(BJ)": -109.9, "ωB97M-V in C-PCM": -120.6}, "energy_without_thermal_terms_by_ωB97M-V_kJ_per_mol": -190.2, "centre": "Ti6", "centre's_charge": 1.47, "centre's_neighbours": [{"atoms": "Ti6–N5", "group": "NH₃(Ti), which leaves", "length_ang": 5.291, "bond_order": 0, "charge": -0.78, "hydrogen_bonds_accepted": 0}, {"atoms": "Ti6–O7", "group": "OH", "length_ang": 1.857, "bond_order": 0.93, "charge": -0.8, "hydrogen_bonds_accepted": 0}, {"atoms": "Ti6–O8", "group": "OH", "length_ang": 1.877, "bond_order": 0.86, "charge": -0.83, "hydrogen_bonds_accepted": 0}, {"atoms": "Ti6–O9", "group": "OH", "length_ang": 1.857, "bond_order": 0.92, "charge": -0.8, "hydrogen_bonds_accepted": 0}, {"atoms": "Ti6–O14", "group": "O(P)", "length_ang": 1.953, "bond_order": 0.61, "charge": -0.96, "hydrogen_bonds_accepted": 0}, {"atoms": "Ti6–O15", "group": "OH₂", "length_ang": 2.239, "bond_order": 0.25, "charge": -0.73, "hydrogen_bonds_accepted": 0}, {"atoms": "Ti6–O17", "group": "OH₂", "length_ang": 2.159, "bond_order": 0.33, "charge": -0.75, "hydrogen_bonds_accepted": 0}]}], "barrier": {"at_25_C_kJ_per_mol": {"ωB97M-V": 36.3, "PBE0-D3(BJ)": 23.7, "r²SCAN-D4": 30.2, "LC-ωPBE-D3(BJ)": 38.0, "ωB97M-V in C-PCM": 39.9}, "range_over_the_methods_kJ_per_mol": 16.2, "that_range_as_percent_of_ωB97M-V's_barrier": 45, "by_ωB97M-V_it_runs": "from intermediate 1 to saddle 2", "its_parts_by_ωB97M-V_kJ_per_mol": {"energy_in_a_vacuum": 4.3, "the_continuum": 49.8, "zero_point_energy": -12.2, "thermal_enthalpy": 2.7, "minus_T_times_entropy": -8.4}, "the_same_rise_by_the_structures'_B3LYP-D4_kJ_per_mol": 32.7}, "rates": [{"celsius": 25, "barrier_by_ωB97M-V_kJ_per_mol": 36.3, "log10_of_the_rate_per_second_with_1_mol_per_L_of_etchant": {"ωB97M-V": 6.4, "PBE0-D3(BJ)": 8.6, "r²SCAN-D4": 7.5, "LC-ωPBE-D3(BJ)": 6.1, "ωB97M-V in C-PCM": 5.8}}, {"celsius": 80, "barrier_by_ωB97M-V_kJ_per_mol": 35.3, "log10_of_the_rate_per_second_with_1_mol_per_L_of_etchant": {"ωB97M-V": 7.6, "PBE0-D3(BJ)": 9.6, "r²SCAN-D4": 8.5, "LC-ωPBE-D3(BJ)": 7.5, "ωB97M-V in C-PCM": 7.1}}, {"celsius": 160, "barrier_by_ωB97M-V_kJ_per_mol": 34.2, "log10_of_the_rate_per_second_with_1_mol_per_L_of_etchant": {"ωB97M-V": 8.8, "PBE0-D3(BJ)": 10.0, "r²SCAN-D4": 9.6, "LC-ωPBE-D3(BJ)": 8.8, "ωB97M-V in C-PCM": 8.4}}], "another_path": {"mechanism": "binding first: the metal takes a new group, beside its waters or in place of one, and the bond breaks afterwards", "points": ["the reactants' complex", "saddle 1", "intermediate 1", {"point": "saddle 4", "what": "Between the two ends of its descents, Ti6–N5 breaks.", "unstable_mode_per_cm": "37i", "that_mode_mostly_changes": ["N5–Ti6"], "free_energy_at_25_C_kJ_per_mol": {"ωB97M-V": -22.0, "PBE0-D3(BJ)": -31.7, "r²SCAN-D4": -37.8, "LC-ωPBE-D3(BJ)": -20.2, "ωB97M-V in C-PCM": -42.3}, "energy_without_thermal_terms_by_ωB97M-V_kJ_per_mol": -80.5, "centre": "Ti6", "centre's_charge": 1.52, "centre's_neighbours": [{"atoms": "Ti6–N5", "group": "NH₂(Ti), which leaves", "length_ang": 3.326, "bond_order": 0.04, "charge": -0.91, "hydrogen_bonds_accepted": 0}, {"atoms": "Ti6–O7", "group": "OH", "length_ang": 1.76, "bond_order": 1.22, "charge": -0.72, "hydrogen_bonds_accepted": 0, "angle_from_the_leaving_atom": 175}, {"atoms": "Ti6–O8", "group": "OH", "length_ang": 1.852, "bond_order": 0.86, "charge": -0.8, "hydrogen_bonds_accepted": 1, "angle_from_the_leaving_atom": 73}, {"atoms": "Ti6–O9", "group": "OH", "length_ang": 1.853, "bond_order": 0.85, "charge": -0.8, "hydrogen_bonds_accepted": 1, "angle_from_the_leaving_atom": 69}, {"atoms": "Ti6–O10", "group": "O(P)", "length_ang": 1.824, "bond_order": 0.85, "charge": -0.88, "hydrogen_bonds_accepted": 0, "angle_from_the_leaving_atom": 78}]}, "the products' complex"], "barrier_at_25_C_kJ_per_mol": {"ωB97M-V": 49.4, "PBE0-D3(BJ)": 32.1, "r²SCAN-D4": 42.2, "LC-ωPBE-D3(BJ)": 51.0, "ωB97M-V in C-PCM": 48.3}}, "net_reaction": {"about": "That bond's reaction with the neutral reagent, between separate molecules in the continuum with no explicit water, each at 1 mol/L but for water, which is pure. The form of [OH][Ti]([OH])([OH])[NH][Ti]([OH])([OH])[OH] that is used has NH₂(Ti)(Ti) and O(Ti) in place of the named form's NH(Ti)(Ti) and OH(Ti), since none was found that is clearly lower by ωB97M-V. The form of [NH2][Ti]([OH])([OH])[OH] that is used has NH₃(Ti) and O(Ti) in place of the named form's NH₂(Ti) and OH(Ti), since none was found that is clearly lower by ωB97M-V. Against eight measured equilibria, ωB97M-V's net reactions are 28 kJ/mol (109%) too favourable for the four in which HF replaces a borate's OH, and 6 (47%) off on average for the rest.", "smiles": "O=P(O)(O)O + [OH][Ti]([OH])([OH])[NH][Ti]([OH])([OH])[OH] >> O=P(O)(O)[O][Ti]([OH])([OH])[OH] + [NH2][Ti]([OH])([OH])[OH]", "free_energy_at_25_C_kJ_per_mol": {"ωB97M-V": -87.3, "PBE0-D3(BJ)": -86.1, "r²SCAN-D4": -88.6, "LC-ωPBE-D3(BJ)": -88.7, "CCSD(T)": -84.5, "ωB97M-V in C-PCM": -87.7}, "energy_without_thermal_terms_by_ωB97M-V_kJ_per_mol": -85.7}, "other_saddles_or_held_points": {"about": "These are the structures' own B3LYP-D4 energies, with no thermal terms, above the reactants' complex. None is on the paths above.", "list": [{"between": ["intermediate 1", "an intermediate with the bond whole, and a new group other than water on the metal"], "is_a_saddle": true, "energy_kJ_per_mol": 8.9, "changing_bonds_ang": ["O–H 1.53", "O–H 1.19", "O–H 1.23", "O–H 1.03"]}, {"between": ["the reactants' complex", "an intermediate with the bond whole, and a new group other than water on the metal"], "is_a_saddle": true, "energy_kJ_per_mol": 13.5, "changing_bonds_ang": ["Ti–O 3.39"]}]}, "starts_in_the_search": 10760, "doubts": ["Some of these results are doubtful; see the notes after them."], "series": ["M(OH)₃–NHM(OH)₃, in which what changes is the element M", "Ti(OH)₂–NHTi(OH)₃, with OH or OOH on the centre, in which what changes is the number of OOH groups on the centre", "Ti(OH)₃–NHTi(OH)₃ with each etchant"], "structures_ang": {"the separate cluster": ["O -1.784 1.946 2.010", "Ti -0.697 1.406 0.672", "O -1.638 1.159 -0.832", "O 0.791 2.394 0.496", "N 0.000 -0.473 1.007", "Ti 0.756 -1.476 -0.692", "O 0.204 -3.247 -0.620", "O 2.405 -1.331 -0.642", "O 0.018 -0.562 -2.168", "H -1.512 2.512 2.752", "H -1.165 0.615 -1.519", "H 1.281 2.616 -0.314", "H 0.718 -0.446 1.741", "H 0.811 -3.989 -0.480", "H -0.771 -1.042 1.382", "H 0.583 -0.082 -2.792"], "the reactants' complex": ["O 1.879 -0.161 3.104", "Ti 0.572 -0.071 1.767", "O 0.097 1.524 1.785", "O -1.017 -0.791 0.543", "N 1.886 -0.051 0.110", "Ti 1.123 -0.264 -1.853", "O -0.760 -0.185 -2.887", "O 0.482 -2.029 -1.202", "O 2.367 -0.593 -2.892", "O -3.667 3.033 -1.088", "P -2.372 2.361 -0.770", "O -2.073 2.613 0.782", "O -1.201 3.081 -1.568", "O -2.279 0.861 -1.037", "O 1.052 -2.587 1.392", "O -0.832 -0.942 3.233", "O 0.891 1.665 -1.879", "H 2.280 -1.020 3.311", "H -1.417 0.251 -2.252", "H -0.682 -1.436 -0.141", "H 2.391 0.839 0.141", "H -1.527 -0.103 0.012", "H 0.292 -2.717 -1.857", "H -1.141 -1.051 -3.104", "H -1.231 2.190 1.135", "H -0.349 2.514 -1.682", "H 2.590 -0.775 0.279", "H 1.981 -2.787 1.582", "H -1.515 -1.506 2.833", "H -0.442 -1.456 3.958", "H 1.646 2.203 -2.158", "H 0.975 -2.610 0.404"], "saddle 1": ["O -3.020 -1.791 -1.390", "Ti -1.153 -1.516 -1.432", "O 0.833 -1.622 -0.672", "O -0.743 -1.663 -3.027", "N -1.172 0.604 -1.314", "Ti 0.490 1.886 -1.043", "O 0.349 2.968 -2.270", "O -0.752 2.769 0.501", "O 1.776 0.615 -1.624", "O 1.169 0.140 3.839", "P 1.413 0.161 2.225", "O 2.547 1.161 2.056", "O 1.716 -1.262 1.784", "O 0.117 0.665 1.566", "O -1.555 -1.298 1.031", "O 1.966 2.797 0.189", "O -0.977 -3.671 -0.815", "H -3.478 -1.971 -2.225", "H 1.328 -0.863 -1.098", "H 1.084 -1.556 0.301", "H -1.613 0.914 -2.185", "H -0.129 -3.886 -0.394", "H -0.507 2.094 1.207", "H 2.156 0.676 -2.512", "H 0.519 -0.529 4.111", "H -1.849 0.836 -0.582", "H -2.461 -0.992 1.185", "H -0.964 -0.535 1.298", "H 2.252 2.177 0.962", "H 2.776 3.015 -0.298", "H -0.456 3.637 0.818", "H -1.662 -3.962 -0.192"], "intermediate 1": ["O -2.397 0.116 -1.927", "Ti -1.202 1.606 -1.677", "O -1.349 2.541 -3.036", "O 0.436 2.776 -0.764", "N 0.408 0.232 -1.984", "Ti 0.560 -1.317 -0.583", "O -0.955 -1.999 -1.284", "O 2.333 -0.191 0.131", "O 1.815 -2.337 -1.485", "O 0.183 0.043 3.300", "P -0.039 0.746 1.986", "O -1.395 1.569 2.111", "O 1.094 1.680 1.553", "O -0.287 -0.259 0.807", "O -0.446 -2.527 3.287", "O 0.863 -2.699 1.018", "O -2.202 2.378 -0.192", "H -0.276 -1.544 3.362", "H -1.736 1.925 1.212", "H 0.737 2.416 0.127", "H 1.304 0.717 -2.060", "H 1.238 2.885 -1.297", "H -2.903 0.065 -2.751", "H 2.066 0.631 0.631", "H 2.744 -2.411 -1.221", "H 0.323 -2.700 1.867", "H -1.405 -2.613 3.173", "H -1.644 -1.316 -1.548", "H 3.014 0.061 -0.509", "H 1.138 -3.607 0.826", "H -2.273 3.344 -0.178", "H 0.253 -0.208 -2.895"], "saddle 2": ["O 0.039 -2.589 3.752", "Ti -0.553 -1.473 2.438", "O -1.067 0.151 2.961", "O -1.805 -2.264 1.403", "N 0.879 -1.029 1.109", "Ti 0.433 -0.782 -1.079", "O -0.199 -0.626 -2.879", "O 0.097 -2.602 -1.021", "O 2.185 -0.527 -1.399", "O -2.485 1.939 -1.377", "P -1.846 0.973 -0.292", "O -2.160 1.572 1.055", "O -0.282 0.959 -0.565", "O -2.269 -0.472 -0.510", "O 1.379 2.392 1.088", "O 3.590 0.956 0.348", "O -1.704 1.345 -3.801", "H 0.326 -2.303 4.634", "H -0.529 -1.440 -3.289", "H -2.118 -1.649 0.674", "H 1.369 -0.182 1.414", "H -2.217 1.740 -2.332", "H -0.543 -2.939 -0.371", "H 2.762 0.005 -0.779", "H -1.536 0.757 2.296", "H -1.135 2.038 -4.169", "H 1.576 -1.781 1.108", "H 0.728 1.927 0.510", "H 4.230 1.557 -0.062", "H 2.852 1.537 0.667", "H -1.084 0.609 -3.523", "H 1.086 2.199 1.992"], "intermediate 2": ["O -0.213 0.099 2.778", "Ti 1.541 -0.364 2.011", "O 2.170 -1.516 3.022", "O 2.924 -0.056 0.664", "N 0.538 -1.616 0.597", "Ti -0.128 -0.993 -1.282", "O -0.855 -0.261 -3.200", "O -0.220 -2.666 -2.054", "O 1.568 -0.441 -1.580", "O -3.441 0.963 -0.732", "P -2.243 0.297 -0.122", "O -2.288 0.523 1.433", "O -0.861 0.815 -0.666", "O -2.066 -1.205 -0.471", "O 2.401 1.300 3.285", "O 0.957 1.910 0.933", "O -2.883 1.448 -3.322", "H -0.467 -0.422 3.554", "H -1.037 -0.945 -3.862", "H 3.690 -0.648 0.714", "H 1.222 -2.352 0.396", "H -3.167 1.353 -2.373", "H -1.064 -3.107 -2.239", "H 2.183 -0.240 -0.810", "H -1.410 0.323 1.976", "H -2.601 2.371 -3.413", "H -0.235 -2.085 1.073", "H 3.359 1.242 3.433", "H 1.717 2.084 0.358", "H 0.244 1.606 0.316", "H -1.589 0.419 -3.278", "H 2.252 2.163 2.864"], "saddle 3": ["O -0.035 -2.154 4.212", "Ti -0.313 -1.245 2.635", "O -0.744 0.493 2.958", "O -1.593 -2.094 1.646", "N 1.215 -1.167 1.531", "Ti 0.323 -0.577 -1.439", "O 0.023 -0.396 -3.259", "O 0.341 -2.414 -1.221", "O 2.051 -0.144 -1.269", "O -2.742 1.544 -1.503", "P -1.758 0.905 -0.444", "O -2.233 1.324 0.909", "O -0.278 1.286 -0.783", "O -1.637 -0.628 -0.712", "O 1.046 2.297 1.447", "O 3.410 1.415 0.447", "O -2.411 0.610 -3.915", "H 0.738 -2.696 4.432", "H 0.686 0.092 -3.774", "H -1.731 -1.678 0.761", "H 1.874 -0.391 1.505", "H -2.628 1.221 -2.457", "H -0.384 -2.873 -0.770", "H 2.593 0.417 -0.649", "H -1.343 0.882 2.256", "H -2.288 1.301 -4.584", "H 1.578 -1.963 1.006", "H 0.573 2.013 0.632", "H 2.620 1.760 0.940", "H 3.916 0.904 1.097", "H -1.513 0.214 -3.777", "H 0.643 1.740 2.141"], "the products' complex": ["O 1.607 1.190 0.715", "Ti 1.688 1.311 -1.229", "O 0.662 0.208 -2.376", "O 2.762 2.367 -1.917", "N 3.152 -0.334 -1.091", "Ti -1.597 -1.775 0.745", "O -3.443 -1.964 0.665", "O -1.160 -3.090 -0.520", "O -1.284 -2.843 2.232", "O -2.917 2.030 2.513", "P -1.863 1.476 1.605", "O -0.451 2.033 2.127", "O -2.000 1.855 0.122", "O -1.769 -0.079 1.698", "O 0.592 -1.310 0.795", "O 0.073 2.687 -1.144", "O -1.531 -0.483 -0.984", "H 2.410 1.313 1.242", "H 0.601 0.330 -3.335", "H 3.954 -0.100 -0.500", "H 2.724 -1.175 -0.695", "H -3.790 -2.690 0.123", "H -1.089 -2.852 -1.457", "H -0.402 -2.983 2.608", "H 0.336 1.734 1.576", "H 3.524 -0.591 -2.009", "H 0.958 -0.395 0.919", "H 1.193 -1.919 1.248", "H 0.305 3.571 -0.820", "H -0.756 2.396 -0.628", "H -1.775 0.442 -0.693", "H -0.713 -0.362 -1.537"], "saddle 4": ["O -0.037 2.837 -1.524", "Ti 1.367 1.722 -1.886", "O 2.363 2.428 -3.277", "O 2.452 1.455 -0.462", "N 0.604 0.054 -2.317", "Ti -1.822 -0.138 -0.050", "O -3.169 -0.339 1.065", "O -2.264 1.246 -1.199", "O -1.582 -1.758 -0.916", "O -0.378 0.298 0.976", "P 0.514 0.537 2.270", "O -0.352 0.703 3.486", "O 1.310 -0.837 2.439", "O 1.473 1.661 1.960", "O 2.765 -1.285 0.287", "O -2.867 -0.106 3.623", "O 0.905 -2.942 -0.866", "H -0.906 2.388 -1.384", "H 2.098 2.369 -4.208", "H 2.110 1.588 0.479", "H 0.893 -0.846 -1.934", "H -3.118 -0.279 2.082", "H -3.109 1.713 -1.095", "H -2.242 -2.461 -0.800", "H 0.000 -2.549 -0.895", "H 1.912 -1.039 1.653", "H 2.134 -1.850 -0.220", "H 2.717 -0.395 -0.124", "H -2.887 -0.963 4.076", "H -1.904 0.170 3.615", "H -0.035 -0.083 -3.102", "H 1.056 -3.300 -1.754"]}, "notes_on_the_results": {"doubts": ["Another path's highest level is nearly as low, and its barrier differs by over 10 kJ/mol. Which of the two is taken is uncertain."]}, "run_times": ["search by a learned potential (OrbMol-v2) plus a model of solvation (32 atoms): 689 s on 32 vCPUs (AMD EPYC).", "convergence of saddles, with the descents to their ends, by B3LYP-D4 in C-PCM water, in PySCF, 14 runs (32 atoms): 788 to 3,934 s each on 16 vCPUs (AMD EPYC, Intel Xeon).", "relaxation of the lowest candidates by B3LYP-D4 in C-PCM water, in PySCF, 9 runs (32 atoms): 671 to 1,676 s each on 16 vCPUs (AMD EPYC, Intel Xeon).", "search by a learned potential (OrbMol-v2) plus a model of solvation, 10 runs (10 to 32 atoms): 38 to 2,476 s each on 16 vCPUs (AMD EPYC, Intel Xeon).", "vibrations by B3LYP-D4 in C-PCM water, in PySCF, 9 runs (32 atoms): 1,394 to 2,644 s each on 32 vCPUs (AMD EPYC, Intel Xeon).", "def2-TZVPD single points in PySCF, in four functionals in SMD water, and in ωB97M-V also in C-PCM and a vacuum, 13 runs (32 atoms): 1,582 to 2,142 s each on 8 vCPUs (AMD EPYC, Intel Xeon).", "relaxation of the lowest candidates by B3LYP-D4 in C-PCM water, in PySCF, 3 runs (14 to 16 atoms): 258 to 288 s each on 8 vCPUs (AMD EPYC, Intel Xeon).", "vibrations by B3LYP-D4 in C-PCM water, in PySCF, 4 runs (14 to 16 atoms): 207 to 346 s each on 16 vCPUs (AMD EPYC, Intel Xeon).", "def2-TZVPD single points in PySCF, in four functionals in SMD water, and in ωB97M-V also in C-PCM and a vacuum, 6 runs (8 to 16 atoms): 171 to 604 s each on 4 vCPUs (AMD EPYC).", "relaxation of the lowest candidates by B3LYP-D4 in C-PCM water, in PySCF, 3 runs (8 to 16 atoms): 43 to 199 s each on 4 vCPUs (AMD EPYC).", "search by a learned potential (OrbMol-v2) plus a model of solvation, 2 runs (8 to 10 atoms): 161 to 238 s each on 4 vCPUs (AMD EPYC).", "vibrations by B3LYP-D4 in C-PCM water, in PySCF, 2 runs (8 to 10 atoms): 79 to 167 s each on 4 vCPUs (AMD EPYC, Intel Xeon)."]}